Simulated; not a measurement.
{"conductor": "Ru (hcp)", "grain_boundary": "asymmetric 70° boundary (10 -6 -4 1)/(8 -6 -2 -9)", "guest": "H", "series": ["H at the asymmetric 70° boundary (10 -6 -4 1)/(8 -6 -2 -9) of Ru (hcp)", "1.99 guests per nm² at the asymmetric 70° boundary (10 -6 -4 1)/(8 -6 -2 -9) of Ru (hcp)"], "method_of_the_energies": "Plane-wave PAW DFT in our DFT code, at 0 K, without vibrations or spin–orbit coupling. The periodic cell has 240 atoms, and two boundaries about 16 Å apart, which an inversion makes alike. r²SCAN relaxed its atoms (to 0.015 eV/Å, on a coarser mesh, and without the program's test for saddles) and its third vector. The energies are single points on a mesh of 20 k-points in the whole zone, in a single layer along the normal, with a Gaussian smearing of 0.15 eV extrapolated to none, and with the search for lower electronic states on. Those in PBEsol and RPBE are on r²SCAN's structures, scaled evenly to each method's own bulk volume. The plane waves fade out smoothly around 540 eV in r²SCAN, 510 eV in PBEsol and 510 eV in RPBE. The segregation energy is the mean cost of moving a guest to the boundary from the perfect crystal, so a negative one favours the boundary. In the perfect crystal the guest has the lowest of 3 forms that r²SCAN relaxed, in holes that a learned potential proposed or in an atom's place. That cell is fixed, and has 144 sites and 66 k-points. Any of the host's atoms that are gained or lost count at the bulk's energy. The clean boundary has the same cutoffs and k-points.", "method_of_the_resistance": "Landauer transmission at zero bias between two semi-infinite perfect crystals, from plane-wave PAW DFT in our DFT code, in r²SCAN, PBEsol and LAK (the meta-GGA of Lebeda, Aschebrock and Kümmel), all on one structure. The junction's potential comes from a slab of 345 atoms, with about 15 Å or more of each crystal, k-points that span 38 Å or more, a Gaussian smearing of 0.1 eV and no search for lower electronic states. Each crystal's potential comes from a bulk run of its own. The plane waves fade out smoothly around 540 eV in r²SCAN, 510 eV in PBEsol and 570 eV in LAK. The conductance per area, G, is averaged over the electrons' energies at 300 K, with the atoms at rest, and is summed over 52 inequivalent k-points in r²SCAN, on a fixed mesh of 10×10. With G₁ and G₂ the perfect crystals' ballistic conductances, the specific resistance is 1/G − (1/G₁ + 1/G₂)/2, a formula that takes the arriving electrons' directions to be randomised. 1 fΩ m² is 10⁻¹⁵ Ω m². The junction is one boundary of the periodic cell, cut midway to the next on each side, and not relaxed again. The program's second, refined self-consistent run was left out.", "structure_found_by": "The clean boundary is the lowest that r²SCAN relaxed after a search on learned potentials. Each of its repeats was given 2 guests. 2 independent searches, and one more from their best, made 2,926 trials on the learned NEP89 and PET-MAD-XS, many with annealing, that varied the guests' places and the host's atoms. The learned PET-MAD ranked the best, and another learned potential annealed the lowest again. r²SCAN relaxed 11 candidates, and this is the lowest that ended soundly, as the relaxation's mesh ranked them. No larger repeat was tried, and the search kept the boundary to a layer about 10 Å thick. The host could rebuild, so the added resistance includes any change of the host's own form, and the segregation energy any gain that the clean boundary's search had missed.", "tests": "For three lone O and C atoms at such boundaries in Ru and Cu, finer meshes at the boundary changed the segregation energy by at most 0.025 eV (2.5%). A finer sum over k-points, with 15 Å of each crystal in place of 11, changed the added resistance by at most 3% of itself. Thicker grains weren't tested with a guest. Without one, grains about 1.7 times as thick changed the resistance by 7% in MoSi2, by 4% in Cu and by under 2% in seven other conductors. On 15 ordered grain boundaries in 11 conductors, 25 Å of each crystal in the slab changed the resistance by at most 0.5%. As a second code, SIESTA with TBtrans repeated 21 of our smaller general boundaries and faults in PBEsol, on the same structures and by the same formula. Of those, 9 had guests, and all were drawn at random. Our DFT code's whole resistance differed from SIESTA's by a median 0.9%, and by at most 19%.", "lab_check": "We found no usable measurement of what a known amount of an impurity adds to a boundary's resistance. On elemental metals' clean boundaries this method missed its lab check, as in earlier studies, since real polycrystals resisted up to several times as much. These energies haven't been compared with measurements.", "geometry": {"chosen": "At random, from the boundaries with unlike planes on the two sides that fit a small periodic cell, are turned by over 15° and lie over 10° from a symmetric one. It stands for a general boundary, but isn't a draw from a real film's.", "lower grain": {"plane": "(10 -6 -4 1)", "along_x": "[0 -1 1 -2]"}, "upper grain": {"plane": "(8 -6 -2 -9)", "along_x": "[-2 -5 7 0]"}, "disorientation_deg": 70, "that_smallest_equivalent_rotation's_axis_from_the_boundary's_normal_deg": 36, "largest_strain_of_either_grain_in_the_plane_percent": 0.14, "r²SCAN_lattice_constants_A": [2.704, 2.704, 4.262]}, "guests_per_nm2": 1.99, "segregation_energy_eV": {"r²SCAN": -0.41, "PBEsol": -0.38, "RPBE": -0.36}, "resistance": {"r²SCAN": {"specific_resistance_fOhm_m2": 0.754, "conductance_per_fOhm_m2": 0.7205, "perfect_crystal's_ballistic_conductance_per_fOhm_m2": {"lower grain": 1.48, "upper grain": 1.69}, "percent_of_channels_reflected": {"lower grain": 51.4, "upper grain": 57.3}, "percent_that_must_reflect_for_want_of_a_channel_at_the_same_wavevector_of_this_cell": {"lower grain": 0.0, "upper grain": 12.0}, "change_in_the_resistance_on_every_other_k_point_percent": 0.4}, "PBEsol": {"specific_resistance_fOhm_m2": 0.756, "conductance_per_fOhm_m2": 0.7182, "perfect_crystal's_ballistic_conductance_per_fOhm_m2": {"lower grain": 1.48, "upper grain": 1.68}, "percent_of_channels_reflected": {"lower grain": 51.3, "upper grain": 57.2}, "percent_that_must_reflect_for_want_of_a_channel_at_the_same_wavevector_of_this_cell": {"lower grain": 0.0, "upper grain": 13.0}, "change_in_the_resistance_on_every_other_k_point_percent": 0.1}, "LAK": {"specific_resistance_fOhm_m2": 0.762, "conductance_per_fOhm_m2": 0.717, "perfect_crystal's_ballistic_conductance_per_fOhm_m2": {"lower grain": 1.48, "upper grain": 1.69}, "percent_of_channels_reflected": {"lower grain": 51.7, "upper grain": 57.5}, "percent_that_must_reflect_for_want_of_a_channel_at_the_same_wavevector_of_this_cell": {"lower grain": 0.0, "upper grain": 12.0}, "change_in_the_resistance_on_every_other_k_point_percent": 0.4}}, "its_range_across_methods_as_percent_of_their_mean": 1.0, "resistivity_that_one_such_boundary_across_a_line_every_10_nm_would_add_uOhm_cm": {"r²SCAN": 7.54, "PBEsol": 7.56, "LAK": 7.62}, "the_clean_boundary": {"r²SCAN_energy_J_m2": 2.21, "specific_resistance_fOhm_m2": {"r²SCAN": 0.76, "PBEsol": 0.763, "LAK": 0.765}}, "added_resistance": {"fOhm_m2": {"r²SCAN": -0.005, "PBEsol": -0.007, "LAK": -0.004}, "as_percent_of_the_clean": {"r²SCAN": -0.7, "PBEsol": -0.9, "LAK": -0.5}, "agreement": "It's within our margin of 1.5% in every method.", "fOhm_m2_on_every_other_k_point": {"r²SCAN": -0.005, "PBEsol": -0.007, "LAK": -0.003}}, "the_boundary": {"about": "In r²SCAN, against the perfect crystal with as many atoms. An atom is disturbed if its dozen or so nearest neighbours lie, as a root mean square, over 0.26 Å from their places on either side. Those counts, the distances and the holes are of the host's atoms alone. A guest's neighbours reach to 1.25 times its shortest bond to another element, allowing for the atoms' sizes.", "guests": [{"height_over_the_boundary's_plane_A": 0.1, "neighbours_A": [["Ru", 1.82], ["Ru", 1.83], ["Ru", 1.83]], "Voronoi_volume_A3": 10.8, "Bader_charge_e": -0.25}, {"height_over_the_boundary's_plane_A": 0.6, "neighbours_A": [["Ru", 1.84], ["Ru", 1.87], ["Ru", 1.92], ["Ru", 2.2]], "Voronoi_volume_A3": 9.9, "Bader_charge_e": -0.21}], "the_guest_in_the_bulk": {"sort": "an added atom", "neighbours_A": [["Ru", 1.93], ["Ru", 1.93], ["Ru", 1.93], ["Ru", 1.93], ["Ru", 1.93], ["Ru", 1.93]], "Voronoi_volume_A3": 7.2, "Bader_charge_e": -0.23}, "with_the_guests": {"repeat's_area_A2": 100.7, "excess_volume_A3_per_A2": 0.33, "disturbed_atoms_per_nm2": 37.7, "thickness_of_their_layer_A": 6.9, "change_in_pairs_within_3.24_A_per_nm2": {"Ru–Ru": -18.9}, "shortest_distances_A": {"Ru–Ru": {"here": 2.39, "in_the_bulk": 2.64}}, "roomiest_hole's_distance_to_its_atoms_A": {"here": 2.16, "in_the_bulk": 1.89}}, "clean": {"repeat's_area_A2": 100.7, "excess_volume_A3_per_A2": 0.29, "disturbed_atoms_per_nm2": 38.7, "thickness_of_their_layer_A": 6.9, "change_in_pairs_within_3.24_A_per_nm2": {"Ru–Ru": -16.9}, "shortest_distances_A": {"Ru–Ru": {"here": 2.39, "in_the_bulk": 2.64}}, "roomiest_hole's_distance_to_its_atoms_A": {"here": 2.11, "in_the_bulk": 1.89}}}, "structure": {"repeat_in_the_plane_A": [[9.7382, 0.0, 0.0], [4.1066, 10.3436, 0.0]], "lower_crystal": {"fills_the_heights_below_A": -0.134, "vectors_A": [[-9.7382, 0.0, 0.0], [-4.1066, -10.3436, 0.0], [-3.7427, -2.0334, 0.2681]], "atoms_A": [["Ru", 5.054, 1.687, -1.586], ["Ru", 3.558, 0.169, -0.022]]}, "atoms_between_A": [["Ru", 3.565, 0.165, -0.025], ["Ru", 10.28, 10.178, 0.025], ["Ru", 3.911, 8.486, 0.287], ["Ru", 6.545, 8.133, 0.321], ["Ru", 9.914, 6.443, 0.528], ["Ru", 2.8, 6.112, 0.564], ["Ru", 6.176, 4.416, 0.782], ["Ru", 8.797, 4.069, 0.801], ["Ru", 2.446, 2.375, 1.026], ["Ru", 5.061, 2.043, 1.081], ["Ru", 8.416, 0.348, 1.312], ["Ru", 1.318, 0.012, 1.346], ["Ru", 8.787, 8.667, 1.613], ["Ru", 11.404, 8.32, 1.662], ["Ru", 5.031, 6.626, 1.891], ["Ru", 7.657, 6.281, 1.922], ["Ru", 11.057, 4.585, 2.096], ["Ru", 3.931, 4.249, 2.146], ["Ru", 9.94, 2.194, 2.395], ["Ru", 7.308, 2.548, 2.4], ["Ru", 3.552, 0.506, 2.668], ["Ru", 6.164, 0.192, 2.703], ["Ru", 3.916, 8.857, 2.919], ["Ru", 6.512, 8.494, 2.983], ["Ru", 9.933, 6.8, 3.214], ["Ru", 2.798, 6.498, 3.272], ["Ru", 8.813, 4.407, 3.432], ["Ru", 6.176, 4.763, 3.491], ["Ru", 2.449, 2.697, 3.725], ["Ru", 5.061, 2.385, 3.745], ["Ru", 8.401, 0.694, 3.944], ["Ru", 1.333, 0.338, 4.014], ["Ru", 8.834, 8.997, 4.241], ["Ru", 11.412, 8.69, 4.377], ["Ru", 7.627, 6.651, 4.543], ["Ru", 5.032, 7.058, 4.634], ["Ru", 3.932, 4.64, 4.762], ["Ru", 11.004, 4.899, 4.765], ["Ru", 9.96, 2.521, 4.986], ["Ru", 7.287, 2.905, 5.067], ["Ru", 3.572, 0.823, 5.367], ["Ru", 6.186, 0.524, 5.466], ["Ru", 9.833, 7.147, 5.899], ["Ru", 12.348, 6.79, 5.947], ["Ru", 8.747, 4.832, 5.973], ["Ru", 6.935, 8.729, 5.994], ["Ru", 6.136, 5.262, 6.238], ["Ru", 5.004, 2.859, 6.268], ["Ru", 8.659, 0.279, 6.453], ["Ru", 2.346, 2.93, 6.489], ["Ru", 1.393, 0.396, 6.622], ["Ru", 4.356, 8.496, 6.718], ["H", 10.106, 9.993, 7.066], ["Ru", 3.675, 5.003, 7.195], ["Ru", 11.4, 8.727, 7.352], ["Ru", 9.509, 2.537, 7.379], ["Ru", 10.778, 4.996, 7.45], ["H", 9.437, 7.775, 7.618], ["Ru", 6.976, 2.001, 7.695], ["Ru", 7.721, 6.926, 7.79], ["Ru", 8.762, 9.403, 8.134], ["Ru", 7.956, 4.381, 8.18], ["Ru", 4.205, 1.672, 8.236], ["Ru", 5.131, 6.641, 8.489], ["Ru", 6.204, 9.006, 8.546], ["Ru", 5.487, 3.996, 8.604], ["Ru", 1.639, 1.395, 8.826], ["Ru", 12.157, 6.364, 9.034], ["Ru", 2.745, 3.68, 9.1], ["Ru", 8.784, 0.96, 9.265], ["Ru", 3.554, 8.68, 9.279], ["Ru", 9.529, 5.945, 9.562], ["Ru", 9.94, 3.341, 9.711], ["Ru", 6.153, 0.587, 9.771], ["Ru", 10.67, 8.361, 9.824], ["Ru", 6.896, 5.596, 10.128], ["Ru", 7.292, 2.899, 10.197], ["Ru", 3.534, 0.17, 10.309], ["Ru", 8.03, 7.955, 10.315], ["Ru", 4.293, 5.229, 10.607], ["Ru", 4.66, 2.557, 10.688], ["Ru", 5.042, 10.198, 10.848], ["Ru", 5.416, 7.61, 10.908], ["Ru", 11.435, 4.874, 11.18], ["Ru", 2.064, 2.217, 11.273], ["Ru", 12.142, 9.818, 11.407], ["Ru", 12.54, 7.241, 11.463], ["Ru", 8.793, 4.489, 11.71], ["Ru", 9.172, 1.837, 11.756], ["Ru", 9.513, 9.46, 11.944], ["Ru", 9.911, 6.867, 11.99], ["Ru", 6.168, 4.11, 12.247], ["Ru", 6.531, 1.467, 12.273], ["Ru", 6.912, 9.094, 12.473], ["Ru", 7.293, 6.495, 12.541], ["Ru", 3.556, 3.742, 12.777], ["Ru", 3.926, 1.114, 12.818], ["Ru", 4.288, 8.735, 13.033], ["Ru", 4.67, 6.126, 13.065], ["Ru", 10.658, 3.375, 13.314], ["Ru", 1.3, 0.748, 13.348], ["Ru", 11.406, 8.366, 13.563], ["Ru", 11.784, 5.753, 13.615], ["Ru", 8.036, 2.994, 13.834], ["Ru", 8.418, 0.376, 13.885], ["Ru", 8.786, 7.994, 14.102], ["Ru", 9.162, 5.385, 14.152], ["Ru", 5.42, 2.636, 14.38], ["Ru", 5.796, 0.012, 14.417], ["Ru", 6.162, 7.629, 14.638], ["Ru", 6.539, 5.014, 14.684], ["Ru", 2.799, 2.266, 14.91], ["Ru", 7.281, 9.985, 14.95], ["Ru", 3.544, 7.253, 15.171], ["Ru", 3.92, 4.643, 15.222], ["Ru", 9.913, 1.896, 15.447], ["Ru", 4.66, 9.627, 15.491], ["Ru", 10.657, 6.89, 15.712], ["Ru", 11.035, 4.276, 15.756], ["Ru", 7.293, 1.53, 15.988], ["Ru", 11.777, 9.256, 16.03]], "upper_crystal": {"fills_the_heights_above_A": 16.136, "vectors_A": [[-9.7382, 0.0, 0.0], [-4.1066, -10.3436, 0.0], [0.7426, 4.988, 0.2679]], "atoms_A": [["Ru", 8.036, 6.519, 16.248], ["Ru", 8.413, 3.902, 16.292]]}}, "run_times": ["search for the boundary's low forms, on the learned potentials NEP89, PET-MAD-XS and PET-MAD, 3 runs: 3,733 to 3,740 s each on 32 vCPUs (AMD EPYC, Intel Xeon).", "anneals by molecular dynamics, and relaxations with a learned potential, and not DFT (240 atoms): 596 s on one shared H100.", "r²SCAN relaxation of a form of the boundary, in our DFT code, 6 runs (240 atoms): 20 to 31 s each on one H100.", "r²SCAN single points of the grains' perfect crystals, in our DFT code, 2 runs (2 atoms): 10 to 12 s each on one H200.", "r²SCAN relaxation of a form of the boundary, in our DFT code, 5 runs (240 atoms): 263 to 1,563 s each on 32 vCPUs (AMD EPYC, AMD EPYC 9755, Intel Xeon).", "r²SCAN relaxation of the clean boundary, in our DFT code (236 atoms): 16 s on one H200.", "relaxations of the guest in the perfect crystal's holes, on the learned potential PET-MAD (145 atoms): 96 s on 32 vCPUs (AMD EPYC).", "r²SCAN relaxation of the guest in the perfect crystal, in our DFT code, 3 runs (144 to 145 atoms): 14 to 18 s each on one H200.", "r²SCAN single point of the perfect supercell, in our DFT code (144 atoms): 56 s on 16 vCPUs (AMD EPYC).", "r²SCAN single point of the guest in the perfect crystal, in our DFT code (145 atoms): 90 s on one H200.", "r²SCAN single point of the perfect supercell, in our DFT code (144 atoms): 72 s on one H200.", "PBEsol relaxation of the bulk, in our DFT code (2 atoms): 8 s on 16 vCPUs (AMD EPYC).", "PBEsol single point of the guest in the perfect crystal, in our DFT code (145 atoms): 52 s on one H200.", "PBEsol single point of the perfect supercell, in our DFT code (144 atoms): 40 s on one H200.", "RPBE relaxation of the bulk, in our DFT code (2 atoms): 9 s on 16 vCPUs (AMD EPYC).", "RPBE single point of the guest in the perfect crystal, in our DFT code (145 atoms): 69 s on one H200.", "RPBE single point of the perfect supercell, in our DFT code (144 atoms): 44 s on one H200.", "r²SCAN single point of the bicrystal with its guests, in our DFT code (240 atoms): 89 s on one H100.", "PBEsol single point of the bicrystal with its guests, in our DFT code (240 atoms): 74 s on one H100.", "PBEsol single points of the grains' perfect crystals, in our DFT code (2 atoms): 13 s on one H200.", "RPBE single point of the bicrystal with its guests, in our DFT code (240 atoms): 51 s on one H100.", "RPBE single points of the grains' perfect crystals, in our DFT code (2 atoms): 9 s on one H200.", "r²SCAN single point of the bicrystal, in our DFT code (236 atoms): 90 s on one H200.", "PBEsol single point of the bicrystal, in our DFT code (236 atoms): 50 s on one H200.", "RPBE single point of the bicrystal, in our DFT code (236 atoms): 46 s on one H200.", "r²SCAN transmission in our DFT code (345 atoms): 338 s on one H100.", "PBEsol transmission in our DFT code (345 atoms): 327 s on one H100.", "LAK transmission in our DFT code (345 atoms): 371 s on one H100.", "r²SCAN transmission in our DFT code (343 atoms): 297 s on one H200.", "PBEsol transmission in our DFT code (343 atoms): 279 s on one H200.", "LAK transmission in our DFT code (343 atoms): 324 s on one H200.", "r²SCAN relaxation of the boundary with its guests taken out again, in our DFT code (236 atoms): 541 s on 32 vCPUs (AMD EPYC 9755)."]}